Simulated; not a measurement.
{"subject": "Diffusion of one F adatom on bare tetragonal W₂N(001), of the β-Mo₂N type", "series": ["Adatoms on bare tetragonal W₂N(001), of the β-Mo₂N type, in which the adatom changes", "F adatoms on bare faces of compounds and semiconductors, in which the substrate changes"], "substrate": "The cell has W₆₄N₃₂ and one adatom, in 12.10 × 12.10 Å at 90°, and is 21.8 Å high. The slab was cut from the bulk crystal, with 4 atomic layers. The lowest 2 are held at the bulk's places. The best arrangements from annealing with the learned potential PET-MAD-S were at most 0.01 eV lower in DFT. Its lattice constants are r²SCAN+rVV10's. This ordered crystal is a model of the cubic phase, whose N atoms are disordered. So a structure in which the slab's atoms have moved far can count some of that gain as binding. The clean slab was relaxed in each semilocal method, also from one random shake, which found nothing lower by over 0.02 eV.", "method": {"rev-vdW-DF2": "Plane-wave PAW in the DFT code, with a cutoff of 510 eV (the middle of a smooth one), 3 × 3 k-points centred on Γ, Gaussian smearing of 0.15 eV extrapolated to zero, and a dipole correction. Sites and saddles were run without spin, unless a test of each found a lower magnetic state. Each site and saddle is converged to 0.03 eV/Å on DFT's own forces, and each saddle's DFT curvature along its path is negative or nearly zero, unless a doubt says otherwise. Forces had an SCF tolerance of 1e-6 eV an atom, which is looser than the default. Each energy had the default, and the program's search for lower electronic states. In a magnetic slab that search keeps the order of the slab's moments.", "r²SCAN+rVV10": "Converged in the same way in the same cell, with a cutoff of 570 eV. Its points began at rev-vdW-DF2's, and it had no search of its own for other sites or paths.", "RPBE": "Converged in the same way in the same cell, with a cutoff of 510 eV. Its points began at rev-vdW-DF2's, and it had no search of its own for other sites or paths.", "search": "The learned potential PET-MAD-S v1.6.0 and then PET-OMAD-S v1.0.0, corrected to this case's 40 rev-vdW-DF2 points, proposed the structures. From 9 unlike places it found 2 sites and traced 1 path between sites. Exchange with the surface's atoms isn't covered. Every energy here is DFT's, but which sites a saddle joins, and the stability of each point in other directions, rest on that corrected potential.", "left_out": "The energies have no zero-point or thermal part, and no spin–orbit coupling. The cell is neutral, and the surface has no defects but those named."}, "known_errors": ["Against 87 measured barriers on flat faces, mostly of metals, r²SCAN+rVV10's median error is 26% (0.08 eV), more often too high than too low, which misses our mark of 20%. Between cases that share an adatom or a substrate and differ by over 0.1 eV, it has the right order in 169 of 186 pairs, with a mean error of 47% of the mean difference. The measurements have errors too, and those of different laboratories sometimes differ severalfold. Only 9 of them aren't on metals (Ge(001), Si(001), TiO2(110), graphene), and there the median error is 31% (0.09 eV), or 26% in PBEsol.", "Against 26 measured adsorption energies of metal atoms, nearly all on metals, r²SCAN+rVV10's median error is 26% (0.53 eV; always guessing the measured median gives 15%), and it binds too strongly in 21. That misses our mark of 10%.", "A harder search from other starts, begun on another potential, was made for 19 random cases of this sort (4 slower ones, on the less symmetric faces above all, had not ended, and may do worse). It changed 1 of 18 barriers by over 0.03 eV (+0.12 eV), and 3 more had a value in only one of the searches. Rearranged structures are only met by chance, and it met one over 0.1 eV below the usual search's lowest in 4 of those cases. In one its lowest site was 0.1 eV (3%) lower.", "Thicker or wider slabs of this sort weren't tried with an adatom."], "meanings": "An adsorption energy is from the clean slab and the free atom, and is negative where the atom binds. A barrier for hopping is the highest saddle on the lowest route that was found from the adatom's lowest site to a copy of it, less that site's energy. A structure counts as rearranged, and not as a site, if an atom of the slab has left its place, or if the adatom lies over 2 Å below where it would touch the slab from above (by covalent radii).", "doubts": ["Some of these results are doubtful; see the notes after them."], "energies_eV": {"barrier for hopping, in the easiest direction": {"rev-vdW-DF2": 0.63, "r²SCAN+rVV10": 0.627, "RPBE": 0.7}, "adsorption energy": {"rev-vdW-DF2": -5.65, "r²SCAN+rVV10": -5.654, "RPBE": -5.223}}, "agreement_between_methods": ["The barrier for hopping spans 0.073 eV among these 3 methods, or 11% of their mean size.", "The adsorption energy spans 0.431 eV among these 3 methods, or 8% of their mean size.", "They agree on the sign of each energy that more than one of them gives."], "rates_per_second": {"about": "At 25, 100, 250 and 400 °C, for crossing one copy of that saddle from the site that its barrier counts from, by transition-state theory with no tunnelling or recrossing. Every method takes rev-vdW-DF2's prefactors, which treat the adatom alone, on a held slab, as a quantum harmonic oscillator. The prefactors haven't been checked against measurements, and an error of 0.1 eV in a barrier changes a rate 49-fold at 25 °C and 5.6-fold at 400 °C.", "hopping, in the easiest direction": {"prefactor": "5.1e12, 4.8e12, 4.6e12, 4.5e12 (from vibrations of 3.2, 5.5 and 16.5 THz at the site, and 5.8 and 11.5 THz across the saddle)", "rev-vdW-DF2": "1.1e2, 1.5e4, 3.9e6, 8.7e7", "r²SCAN+rVV10": "1.3e2, 1.6e4, 4.2e6, 9.2e7", "RPBE": "7.5e0, 1.7e3, 8.4e5, 2.6e7", "fastest_over_slowest": "17, 9.7, 5, 3.5"}}, "routes_in_rev-vdW-DF2": {"barrier for hopping, in the easiest direction": "Routes of this height span the whole plane. On the corrected potential one of them has 2 moves, of 3.0 and 3.0 Å, and advances by (-3.0, -3.0) Å."}, "sites_and_saddles_in_rev-vdW-DF2": {"lowest site": {"nearest_neighbours_A": "1 W at 1.92", "height_over_the_clean_slab's_outermost_atom_A": 1.76, "most_displaced_atom_of_the_slab": "W, by 0.10 Å", "adatom's_Bader_charge_e": -0.67, "adatom's_Hirshfeld_moment_muB": 0.0, "change_in_the_work_function_eV": 0.21, "atoms_around_the_adatom_A": "F 0.00 0.00 0.00; W 0.00 0.00 -1.92; N -1.53 -1.53 -1.82; N 1.53 1.53 -1.82; W 3.05 0.03 -2.12; W -0.03 -3.05 -2.12; W -3.05 -0.03 -2.12; W 0.03 3.05 -2.12; N 0.00 0.00 -4.07"}, "saddle of the hop": {"energy_over_the_lowest_site_eV": 0.63, "nearest_neighbours_A": "1 W at 2.10, 1 W at 2.45", "height_over_the_clean_slab's_outermost_atom_A": 1.4, "most_displaced_atom_of_the_slab": "N, by 0.16 Å", "adatom's_Bader_charge_e": -0.72, "adatom's_Hirshfeld_moment_muB": 0.0, "change_in_the_work_function_eV": 0.14, "adatom's_rough_share_of_the_motion_along_the_path": 0.87, "atoms_around_the_adatom_A": "F 0.00 0.00 0.00; W 1.12 0.40 -1.73; W -1.77 0.37 -1.64; N -0.32 2.01 -1.55; N 2.71 -1.10 -1.38; W 1.25 -2.65 -1.67; W -0.29 -1.10 -3.42; W -1.83 -2.63 -1.78; N -3.33 -1.10 -1.38; W 1.25 3.50 -1.68; N -1.81 0.42 -3.68; W -0.29 1.94 -3.68"}, "other site 1": {"energy_over_the_lowest_site_eV": 0.19, "nearest_neighbours_A": "1 W at 1.93", "height_over_the_clean_slab's_outermost_atom_A": 1.66, "most_displaced_atom_of_the_slab": "W, by 0.08 Å", "adatom's_Bader_charge_e": -0.68, "adatom's_Hirshfeld_moment_muB": 0.0, "change_in_the_work_function_eV": 0.2, "atoms_around_the_adatom_A": "F 0.00 0.00 0.00; W 0.00 0.00 -1.93; N 1.54 -1.54 -1.69; N -1.54 1.54 -1.69; W 3.06 -0.03 -1.93; W -0.03 3.07 -1.93; W 0.03 -3.07 -1.93; W -3.07 0.03 -1.93"}}, "clean_surface": {"work_function_eV": {"rev-vdW-DF2": 4.22, "r²SCAN+rVV10": 3.87, "RPBE": 3.7}, "top_layer's_d_band_centre_from_the_Fermi_level_eV": {"rev-vdW-DF2": {"W": -0.22}}, "largest_Hirshfeld_moment_of_an_atom_muB": {"rev-vdW-DF2": 0.0, "r²SCAN+rVV10": 0.42, "RPBE": 0.0}}, "free_atom": {"moment_muB": {"rev-vdW-DF2": 1.0, "r²SCAN+rVV10": 1.0, "RPBE": 1.0}}, "notes_on_the_results": {"doubts": ["The clean slab is magnetic in r²SCAN+rVV10 (up to 0.42 μB on an atom), but not in rev-vdW-DF2 and RPBE. That magnetism may be an error of the functional, which its values then carry."]}, "run_times": ["r²SCAN+rVV10 relaxation of a clean slab (96 atoms): 4,241 s on 16 vCPUs (AMD EPYC).", "rev-vdW-DF2 relaxation of a clean slab, 2 runs (96 atoms): 83 to 609 s each on 16 vCPUs (AMD EPYC).", "search for sites and paths on the learned potential PET-MAD-S v1.6.0 (97 atoms): 293 s on 8 vCPUs (AMD EPYC).", "rev-vdW-DF2 single points that steer the search in the DFT code, 3 runs (97 atoms): 270 to 370 s each on 16 vCPUs (Intel Xeon, Intel Xeon 6975P-C).", "search for sites and paths on the learned potential PET-OMAD-S v1.0.0, corrected to the DFT points so far, 4 runs (97 atoms): 101 to 185 s each on 8 vCPUs (AMD EPYC, Intel Xeon).", "rev-vdW-DF2 points that settle a minimum, and its search for lower states, in the DFT code, 2 runs (97 atoms): 809 to 1,451 s each on 16 vCPUs (Intel Xeon, Intel Xeon 6975P-C).", "rev-vdW-DF2 points that settle a saddle, and its search for lower states, in the DFT code, 2 runs (97 atoms): 874 to 3,258 s each on 16 vCPUs (AMD EPYC, Intel Xeon).", "rev-vdW-DF2 single point of a clean slab, with the search for lower states, in the DFT code (96 atoms): 494 s on 16 vCPUs (AMD EPYC).", "rev-vdW-DF2 states of a free atom in the DFT code (1 atoms): 24 s on 8 vCPUs (AMD EPYC).", "rev-vdW-DF2 single points for the adatom's vibrations in the DFT code, 2 runs (97 atoms): 345 to 1,100 s each on 16 vCPUs (AMD EPYC, Intel Xeon).", "single point of the clean slab, with no result as it ran out of memory: 3,900 s on 16 vCPUs (AMD EPYC 9755).", "r²SCAN+rVV10 single point of a clean slab, with the search for lower states, in the DFT code (96 atoms): 2,518 s on 32 vCPUs (AMD EPYC 9755).", "r²SCAN+rVV10 states of a free atom in the DFT code (1 atoms): 36 s on 8 vCPUs (AMD EPYC).", "r²SCAN+rVV10 points that settle a minimum, and its search for lower states, in the DFT code, 2 runs (97 atoms): 1,787 to 2,283 s each on 32 vCPUs (AMD EPYC 9755, Intel Xeon).", "r²SCAN+rVV10 points that settle a saddle, and its search for lower states, in the DFT code (97 atoms): 7,767 s on 32 vCPUs (Intel Xeon).", "RPBE relaxation of a clean slab, 2 runs (96 atoms): 103 to 472 s each on 16 vCPUs (AMD EPYC).", "RPBE single point of a clean slab, with the search for lower states, in the DFT code (96 atoms): 574 s on 16 vCPUs (AMD EPYC).", "RPBE states of a free atom in the DFT code (1 atoms): 22 s on 8 vCPUs (AMD EPYC 9755).", "RPBE points that settle a minimum, and its search for lower states, in the DFT code, 2 runs (97 atoms): 1,139 to 1,747 s each on 16 vCPUs (Intel Xeon, Intel Xeon Platinum 8488C).", "RPBE points that settle a saddle, and its search for lower states, in the DFT code (97 atoms): 3,851 s on 16 vCPUs (Intel Xeon)."]}